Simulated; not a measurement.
{"formula": "PbVO2(PO4)", "space_group": "P2_1/c", "property": "band gap under pressure", "method": {"name": "r²SCAN, from cells of slightly less and more volume with the shape and atoms relaxed, at 0 K", "program": "dft", "known_error": "In our tests of r²SCAN on nine mostly stiff crystals without moments, the gap's dE/d ln V was on average 1.0 eV from the measured one and its dE/dP 7 meV per GPa, though a soft crystal's error per GPa can be many times that."}, "notes": ["The slopes leave out spin–orbit coupling, which can change them.", "The remaining notes are on the crystal's structure and ground state.", "In our tests on thirteen oxides of pentavalent V, the gap in r²SCAN was from 13% narrower than the measured one to 30% wider, and more often wider."], "structure": {"cell": {"a": 5.578, "b": 9.857, "c": 8.477, "beta": 90.94}, "sites": [["Pb", "4e", 0.1277, 0.1862, 0.4272], ["V", "4e", 0.341, 0.5886, 0.4112], ["P", "4e", 0.341, 0.6091, 0.7867], ["O", "4e", 0.0855, 0.6335, 0.3308], ["O", "4e", 0.1247, 0.5748, 0.8874], ["O", "4e", 0.2599, 0.6607, 0.6201], ["O", "4e", 0.3138, 0.0721, 0.9726], ["O", "4e", 0.4823, 0.0267, 0.2722], ["O", "4e", 0.5004, 0.7197, 0.8623]], "relaxed_in": "r²SCAN", "starting_structure": "a measured one from the Crystallography Open Database"}, "values": {"gap_slope_with_pressure_meV_per_GPa": -43.9, "gap_slope_with_log_volume_eV": 3.17, "least_direct_gap_slope_with_log_volume_eV": 3.27, "hydrostatic_bulk_modulus_GPa": 72.1}, "ground_state": {"method": "r²SCAN", "program": "dft", "energy_above_hull_meV_per_atom": 0, "band_gap_eV": 2.59, "band_gap_with_spin_orbit_eV": 2.57, "magnetic_order": "none"}, "notes_on_the_results": {"notes": ["With 2% less and more volume (steps of 0.02 in ln V), and the shape and atoms relaxed, the pressure changes by +1.54 and −1.34 GPa, which is a bulk modulus of 72.1 GPa. Each 1% of volume changes a by 0.76%, b by 0.13% and c by 0.11%, and the angles too.", "The r²SCAN gap changes by −65 meV when squeezed and by +62 meV when stretched, so dE/d ln V is 3.17 eV and dE/dP is −43.9 meV per GPa.", "The least direct gap changes by −67 meV when squeezed and by +64 meV when stretched, so its dE/d ln V is 3.27 eV and its dE/dP is −45.3 meV per GPa."]}, "run_times": {"this_property": ["r²SCAN relaxation in a fixed cell, 7 runs (36 atoms, 90 k-points): from 24 s (1 step) to 78 s (8 steps) on 16 vCPUs (AMD EPYC), summing to 6.9 min.", "r²SCAN single point with band energies, 3 runs (36 atoms, 24 k-points): from 24 s (bands at 73 k-points) to 29 s (bands at 77 k-points) on 16 vCPUs (AMD EPYC), summing to 82 s.", "Together these used 2.2 vCPU-hours."]}}